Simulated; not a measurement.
{"formula": "Sr3GeO", "space_group": "Pnma", "property": "point defect", "of": {"defect": "N on O's site"}, "method": {"name": "HSE06 supercell at one k-point, with the atoms held where r²SCAN+rVV10 left them after a search in PBEsol, and corrected for its size", "program": "VASP 6.6.1, with our DFT code for the band gap and the permittivities, and pydefect 0.10.1 for the correction", "known_error": "Only two deep acceptors' levels were checked, which were 0.06 and 0.13 eV deeper than measured."}, "notes": ["Charges from +1 to −1 were calculated, in a supercell of 60 atoms whose images lie 10.1 Å apart. There, at one mean-value k-point, away from Γ, VASP relaxed six defect structures with PBEsol, and then, with r²SCAN+rVV10, the best at each charge that the defect held. A relaxation stops, often at its first step in the second functional, once it is predicted to gain under 4 meV more in the first or 8 meV in the second, and that gain is counted. One that runs out of steps may have up to 50 meV left. The size correction (after Kumagai and Oba) uses a static permittivity of 25 to 28 by axis.", "Only the nearest neighbours are listed, so longer bonds may be left out.", "A shallow level's depth isn't the hybrid's own, since the model takes its mass and permittivity from the study in r²SCAN."], "caution": "Some of these results are doubtful; see the notes after them.", "structure": {"cell": {"a": 7.109, "b": 10.06, "c": 7.109}, "sites": [["Sr", "4c", 0.0073, 0.25, 0.0575], ["Sr", "8d", 0.2234, 0.0298, 0.7231], ["Ge", "4c", 0.4804, 0.25, -0.0045], ["O", "4a", 0, 0, 0]], "relaxed_in": "r²SCAN+rVV10", "starting_structure": "a measured one from the Crystallography Open Database"}, "values": {"host_band_gap_eV": 0.73, "stable_charges": [0, -1], "transition_levels": [{"charges": "0/-1", "above_valence_band_eV": 0.0, "below_conduction_band_eV": 0.73, "kind": "shallow acceptor"}]}, "ground_state": {"method": "r²SCAN+rVV10", "program": "our DFT code", "energy_above_hull_meV_per_atom": 0, "magnetic_order": "none"}, "notes_on_the_results": {"notes": ["VASP then ran HSE06 on two of the defect's structures and on the perfect cell, with the atoms held. Those are the states that were stable in r²SCAN or might become so, and the hybrid hasn't tested any other charge. The valence-band top is the perfect cell's highest level, moved by r²SCAN's step from its k-point to the true top, and the gap of 0.7 eV is HSE06's by our DFT code.", "As the Fermi level rises through the gap, the defect's charge goes from 0 to −1. (0/−1) is shallow: no deeper state of its hole was found, and a hydrogen-like model with a calculated band mass of 0.24 free-electron masses binds it by under 0.01 eV. No positive state was found to be stable in the gap.", "Counting from the valence-band top, the study from r²SCAN+rVV10's energies, in the same gap, has (0/−1) shallow, under 0.01 eV from the valence-band top by a hydrogen-like model.", "At a charge of −1, it has 6 Sr at 2.52 Å, where O had 6 Sr at 2.55 Å.", "In HSE06 some of the charge is in a band at a charge of 0, so that state is left out.", "These further numbers aren't settled. A state at a charge of 0 isn't counted, since some of the charge is in a band. If it is counted, then by HSE06's own states, at 0 and −1, (0/−1) lies 0.09 eV inside the valence band. The energy of so spread a hole depends on the cell. At its one k-point, the perfect crystal's highest filled level lies 0.26 eV below the valence-band top, and the hole gains up to 0.09 eV by exchange with itself.", "The remaining notes are on the crystal's structure and ground state.", "At its size, the gap in r²SCAN+rVV10 is typically 20 to 40% too narrow, by our tests, and can be under half the real one."]}, "run_times": {"this_property": ["Our DFT code, r²SCAN single point, 2 runs (20 atoms): 15 s (24 k-points) and 24 s (72 k-points) on 4 vCPUs (AMD EPYC).", "Our DFT code, r²SCAN single point with band energies (20 atoms, 54 k-points, bands at 74 k-points): 22 s on 16 vCPUs (AMD EPYC).", "Our DFT code, r²SCAN single point with band energies, 2 runs (20 atoms): 18 s (32 k-points, bands at 4 k-points) and 21 s (54 k-points, bands at 5 k-points) on 4 vCPUs (AMD EPYC).", "Our DFT code, HSE06 single point (20 atoms, 32 k-points): 92 s on 32 vCPUs (AMD EPYC).", "Our DFT code, r²SCAN DFPT Γ-point phonons, permittivity and Born charges with their ground state (20 atoms, 72 k-points): 42 min on 16 vCPUs (AMD EPYC).", "Our DFT code, r²SCAN DFPT permittivity and Born charges with their ground state (20 atoms, 294 k-points, further k-points of its own for the field's response): 8.3 min on 16 vCPUs (AMD EPYC).", "pydefect, finite-size charge corrections, 6 runs: 2 to 3 s each on 4 vCPUs (AMD EPYC), summing to 16 s.", "Its runs, timed or not, include those on the perfect crystal, and the semilocal search for the defect's structures."]}}